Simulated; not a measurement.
{"formula": "MgZnSe2", "space_group": "P-4m2", "property": "a dopant's or impurity's charge states, levels and formation energy", "of": {"defect": "Al on Zn's site"}, "series": ["Guests on Zn's site in MgZnSe2 (P-4m2)", "Al on Zn's site in different crystals"], "results": {"r²SCAN+rVV10": {"method": {"name": "r²SCAN+rVV10 supercell at one k-point, searched from several starting structures in PBEsol, corrected for its size, and set against HSE06's band edges, with the energies of the states that are stable or nearly so from a larger supercell of 96 atoms", "program": "VASP 6.6.1 for the supercells and the alignment of the band edges, and our DFT code for the host's permittivities, gap in HSE06 and competing phases, with our own scripts for the search, the relaxations and the size correction", "known_error": "As it's run here, 16 levels of single donors were 0.12 eV from measured ones on average, or 39% of their mean depth. It gave no value for 4 more, which may be the harder ones. The tests of the method as it's run here weren't blind: the calculation, and our rules for which values count, were refined after results on those cases had been seen, though nothing was fitted to them. With earlier builds and no larger supercell, a blind test missed our pass mark on 20 donors, whose depths were 0.15 eV from measured ones on average (75% of the mean depth). Formation energies were checked only for 8 interstitial 3d metals in Si, and were 0.43 eV (16%) from measured ones on average, and mostly too low.", "formation_energies": "They are VASP's, all shifted by under 0.01 eV, which is our DFT code's difference from it on single points at a charge of +1, each with its own elements. That is because VASP's PAW files here are lighter."}, "values": {"host_band_gap_in_HSE06_eV": 2.94, "stable_charges": [1, 0], "transition_levels": [{"charges": "+1/0", "rests_on": "a hydrogen-like model with r²SCAN's band mass", "above_valence_band_eV": 2.9, "below_conduction_band_eV": 0.04, "kind": "shallow donor"}], "formation_energy_with_fermi_level_at_valence_band_top_eV": {"+1": -1.89, "0": 1.01, "-1": 4.56}, "formation_energy_with_fermi_level_in_mid_gap_eV": -0.42, "growth_for_these_energies": {"favours_the_defect": "most", "chemical_potentials_from_elements_at_0_K_eV": {"Al": -0.1, "Zn": 0.0}, "in_equilibrium_with": ["the phases into which the crystal would decompose, in its place", "elemental Zn", "solid ZnSe from the Materials Project", "solid ZnAl₂Se₄ from the Materials Project"]}}, "bader_charges": {"method": "Bader's partition of r²SCAN+rVV10's density in our DFT code, on VASP's structures and spins, in units of e. They are usually much smaller than formal charges.", "by_the_cell's_charge": {"+1": {"guest": 2.26, "atom_that_it_replaces": 0.85, "nearest_neighbours": [{"element": "Se", "count": 4, "mean_charge": -1.45, "in_the_perfect_crystal": -1.25}]}}}, "second_code": {"method": "Our DFT code repeated the stable states in r²SCAN+rVV10 as single points on VASP's structures and spins, with its own PAW files and its own energies of the elements. It then searched each for a lower electronic state, with the spin free and the atoms held. The structures, the band edges, any change in a larger supercell and any hydrogen-like estimate are taken from the first calculation, so those aren't checked.", "formation_energy_from_the_elements_in_mid_gap": {"VASP_eV": -0.53, "dft_eV": -0.53, "difference_as_percent": 0.0}, "search_by_charge": {"+1": "It found no state more than 0.05 eV lower."}}}, "HSE06": {"method": {"name": "HSE06 supercell at one k-point, with the atoms relaxed from where r²SCAN+rVV10 left them after a search in PBEsol, and also from where the other hybrid did, and corrected for its size, with r²SCAN+rVV10's changes of energy in a larger supercell of 96 atoms", "program": "Our DFT code, after the semilocal runs in VASP 6.6.1, with our own scripts for the search, the relaxations and the size correction", "known_error": "As it's run here, 19 levels of single donors were 0.10 eV from measured ones on average, or 32% of their mean depth. It gave no value for 1 more, which may be the harder ones. The tests of the method as it's run here weren't blind: the calculation, and our rules for which values count, were refined after results on those cases had been seen, though nothing was fitted to them. With an earlier build of VASP, no larger supercell and the atoms held, a blind test missed our pass mark on 20 donors, whose depths were 0.13 eV from measured ones on average (59% of the mean depth)."}, "values": {"host_band_gap_eV": 2.94, "stable_charges": [1, 0], "transition_levels": [{"charges": "+1/0", "rests_on": "a hydrogen-like model with r²SCAN's band mass", "above_valence_band_eV": 2.9, "below_conduction_band_eV": 0.04, "kind": "shallow donor"}]}}, "DD-RSH-CAM": {"method": {"name": "DD-RSH-CAM supercell at one k-point, with the atoms relaxed from where r²SCAN+rVV10 left them after a search in PBEsol, and corrected for its size, with r²SCAN+rVV10's changes of energy in a larger supercell of 96 atoms", "program": "Our DFT code, after the semilocal runs in VASP 6.6.1, with our own scripts for the search, the relaxations and the size correction", "known_error": "As it's run here, 20 levels of single donors were 0.15 eV from measured ones on average, or 50% of their mean depth, and mostly too deep. The tests of the method as it's run here weren't blind: the calculation, and our rules for which values count, were refined after results on those cases had been seen, though nothing was fitted to them. With an earlier build of VASP, no larger supercell and the atoms held, a blind test missed our pass mark on 17 donors, whose depths were 0.19 eV from measured ones on average (79% of the mean depth)."}, "values": {"host_band_gap_eV": 3.75, "stable_charges": [1, 0], "transition_levels": [{"charges": "+1/0", "rests_on": "a hydrogen-like model with r²SCAN's band mass", "above_valence_band_eV": 3.71, "below_conduction_band_eV": 0.04, "kind": "shallow donor"}]}}}, "agreement": "The functionals r²SCAN+rVV10, HSE06 and DD-RSH-CAM agree that this defect can turn positive (a donor level), and that it is stable at a charge of +1 and 0. A level counts here however deep it is, and needn't dope the crystal. The one level that can be compared is (+1/0): r²SCAN+rVV10, HSE06 and DD-RSH-CAM make it shallow by the same hydrogen-like model, and differ by under 1% of the gap. These results aren't independent: the hybrids start from r²SCAN+rVV10's structures and spins, or from each other's, and try no other charge, and r²SCAN+rVV10 takes HSE06's band edges.", "formation_energy_from_the_elements_in_mid_gap": {"about": "The guest comes from its element at 0 K, and any atom that it replaces returns to its own, so no compound limits their chemical potentials. The Fermi level is in the middle of HSE06's gap, and each method has its own lowest charge there. The elements have r²SCAN's structures and magnetic orders in each method, but for weak moments and moves worth under 0.05 eV, and any change that r²SCAN found in a larger supercell is added in each. Unless it's noted otherwise, the r²SCAN and rev-vdW-DF2 values are VASP's, shifted by our DFT code's difference from it on single points in r²SCAN. The HSE06 value comes from the same code and supercells as its levels, with no dispersion forces. The rev-vdW-DF2 value comes from single points in VASP on r²SCAN's structures and spins, at each charge within 0.5 eV of the lowest in r²SCAN. HSE06's and rev-vdW-DF2's formation energies haven't been checked against measurements.", "r²SCAN+rVV10": {"program": "VASP, shifted towards our DFT code", "charge": 1, "energy_eV": -0.53}, "HSE06": {"program": "our DFT code", "charge": 1, "energy_eV": -0.46, "by_charge_with_fermi_level_at_valence_band_top_eV": {"+1": -1.94}}, "rev-vdW-DF2": {"program": "VASP, shifted towards our DFT code", "charge": 1, "energy_eV": -0.56}, "agreement": {"on_the_sign": "they agree", "spread_eV": 0.1, "spread_as_percent_of_the_mean_size": 19}}, "explaining_quantities": {"about": "These are for the first supercell, and the charges that came out stable, except those whose energy is only an estimate. Each functional relaxes from the last one's structure, and stops once it's predicted to gain under 8 meV more (16 in r²SCAN, after its first step), so distances may be a few hundredths of an Å off its own minimum, or still the last one's. One k-point can split bonds that should be equal, by as much as 6% for a soft centre in a narrow gap, and so a splitting of that size doesn't show a real distortion. A guest's move off its site may be false too. Orbitals are Kohn–Sham ones at the supercell's one k-point, which misses the band edges, and count from that functional's own valence-band top with no correction for the cell's charge, so they aren't transition levels. The nearest atoms needn't all be bonded.", "host_band_edges_on_r²SCAN+rVV10's_structure_with_the_mean_potentials_aligned": {"r²SCAN+rVV10": {"valence_band_top_eV": 0.0, "conduction_band_bottom_eV": 2.42}, "HSE06": {"valence_band_top_eV": -0.35, "conduction_band_bottom_eV": 2.6}}, "host_static_permittivity_in_r²SCAN_principal_values": [7.8, 8.1, 8.1], "r²SCAN+rVV10": {"moments_and_shares": "within VASP's atomic spheres", "nearest_atoms_of_the_replaced_atom_Å": {"Se": [2.47, 2.47, 2.47, 2.47]}, "by_charge": {"+1": {"nearest_atoms_Å": {"Se": [2.4, 2.4, 2.41, 2.41]}, "guest_off_its_site_Å": 0.01, "largest_move_of_a_host_atom_Å": 0.07, "the_cell's_moment_μB": 0, "highest_filled_orbital": {"eV": -0.28, "percent_on_the_guest": 0}, "lowest_empty_orbital": {"eV": 3.24, "percent_on_the_guest": 6}}}}, "HSE06": {"moments_and_shares": "Hirshfeld's and Voronoi's, in our DFT code", "nearest_atoms_of_the_replaced_atom_Å": {"Se": [2.47, 2.47, 2.47, 2.47]}, "by_charge": {"+1": {"no_atom_moved_in_this_functional": true, "nearest_atoms_Å": {"Se": [2.41, 2.41, 2.41, 2.41]}, "guest_off_its_site_Å": 0.01, "largest_move_of_a_host_atom_Å": 0.07, "the_cell's_moment_μB": 0, "highest_filled_orbital": {"eV": -0.31, "percent_on_the_guest": 0}, "lowest_empty_orbital": {"eV": 3.81, "percent_on_the_guest": 7}}}}, "DD-RSH-CAM": {"moments_and_shares": "Hirshfeld's and Voronoi's, in our DFT code", "nearest_atoms_of_the_replaced_atom_Å": {"Se": [2.48, 2.48, 2.48, 2.48]}, "by_charge": {"+1": {"nearest_atoms_Å": {"Se": [2.39, 2.39, 2.39, 2.39]}, "guest_off_its_site_Å": 0.0, "largest_move_of_a_host_atom_Å": 0.09, "the_cell's_moment_μB": 0, "highest_filled_orbital": {"eV": -0.32, "percent_on_the_guest": 0}, "lowest_empty_orbital": {"eV": 4.61, "percent_on_the_guest": 7}}}}}, "structure": {"host": {"relaxed_in": "r²SCAN+rVV10", "relaxed_by": "our DFT code", "cell": {"a": 4.081, "c": 5.816}, "sites": [["Mg", "1a", 0, 0, 0], ["Zn", "1c", 0.5, 0.5, 0.5], ["Se", "2g", 0, 0.5, 0.2628]], "starting_structure": "an ordered model of a disordered alloy, made by putting other elements into a structure from the Materials Project or the Crystallography Open Database and relaxing it with the learned potential PET-OMat"}, "defect_in_r²SCAN+rVV10": {"supercell_vectors_Å": [[-4.081, -8.161, -5.816], [4.081, -8.161, 5.816], [-8.161, 4.081, 5.816]], "the_16_nearest_atoms_from_the_guest_by_charge_Å": {"+1": [["Se", 1.99, 0.0, -1.34], ["Se", -1.99, 0.0, -1.35], ["Se", 0.0, 1.99, 1.35], ["Se", 0.0, -2.0, 1.34], ["Mg", 2.03, -2.06, -2.92], ["Zn", -4.11, -0.01, 0.05], ["Mg", -2.02, -2.07, -2.93], ["Zn", 0.01, 4.11, -0.04], ["Mg", 2.07, 2.02, 2.93], ["Mg", 2.06, -2.03, 2.93], ["Mg", -2.03, 2.06, -2.92], ["Zn", 4.11, -0.01, 0.05], ["Mg", 2.03, 2.06, -2.92], ["Mg", -2.06, 2.02, 2.93], ["Mg", -2.06, -2.04, 2.92], ["Zn", -0.01, -4.12, -0.05]]}}}, "notes": {"on all the methods": ["Charges from +1 to −1 were calculated, in a supercell of 48 atoms whose images lie 10.8 Å apart. There, at one mean-value k-point, away from Γ, VASP relaxed 18 defect structures with PBEsol, and then, with r²SCAN+rVV10, the best at each charge that the defect held. A relaxation stops, often at its first step in the second functional, once it is predicted to gain under 4 meV more in the first or 8 meV in the second (16 after its first step), and that gain is counted. One that runs out of steps may have up to 50 meV left. The size correction (after Kumagai and Oba) uses a static permittivity of 7.8 to 8.1 by axis. Of the structures in PBEsol, 4 began from random distortions, at a charge of +1. Where PBEsol left other forms near the best there, the lowest few were relaxed in r²SCAN+rVV10 too. Last, three in PBEsol began from the best structure of a nearby charge. That stage found no clearly lower state that is counted.", "Only the nearest neighbours are listed, so longer bonds may be left out.", "Every value leaves out spin–orbit coupling, which in r²SCAN+rVV10 narrows the host's gap by 0.12 eV (5%).", "The host was relaxed with its symmetry kept. On a coarser k-mesh that both codes took, VASP's gap with the supercell's PAW files differs from our DFT code's in HSE06 by −0.015 eV (−0.5%), and in DD-RSH-CAM by −0.023 eV (−0.6%).", "DD-RSH-CAM's share of exact exchange comes from the electronic permittivity in r²SCAN, and wasn't made self-consistent. Fitted to the screening in the random-phase approximation on r²SCAN's bands, its inverse range is 1.19 Å⁻¹.", "The search can still miss a lower structure. In 91 settled defects of a random sample, twelve further random starting structures at each charge that they held lowered the least energy at some Fermi level by over 0.1 eV in 11, in r²SCAN's first supercell. The median of those falls was 0.4 eV (17% of the gap), and the largest 1.9 eV. Counting unstable charges too, 27 of 424 states fell by over 0.1 eV. This record's values include no such further random structures.", "To scale any error here, 0.1 eV is 3.4% of this crystal's gap in HSE06. The tests and other runs of ours that the methods' notes cite mostly used earlier builds of the programs."], "on r²SCAN+rVV10": ["Aligned by the mean electrostatic potential, HSE06's valence-band top lies 0.35 eV below r²SCAN+rVV10's, and its conduction-band bottom 0.18 eV above r²SCAN+rVV10's, whose gap is 2.42 eV with the supercell's settings. Unless it is said below, a deep level stays put while those edges move, so its depth changes by that edge's shift.", "With r²SCAN+rVV10, VASP also relaxed the states that are stable or nearly so in a larger supercell, of 96 atoms whose images lie 14.2 Å apart, and corrected them likewise. That changed their energies by −0.01 eV at +1. The results include those changes, while the structures are the first cell's. Any other charge takes the change of the nearest one that was repeated. Counting from the valence-band top, the first cell alone gave (+1/0) shallow, about 0.038 eV from the conduction-band bottom by a hydrogen-like model.", "The level (+1/0) is shallow: no deeper state of its electron was found by a search that began in PBEsol, and a hydrogen-like model with a calculated band mass of 0.18 free-electron masses binds it by roughly 0.038 eV. No negative state was found to be stable in the gap (though the crossing (+1/−1) lies only 0.29 eV inside the conduction band).", "At a charge of +1, it has 4 Se at 2.40 Å, where Zn had 4 Se at 2.46 Å.", "At a charge of −1 it or the atoms near it can rearrange, but the best such structure that was found misses being stable by 0.61 eV where it comes nearest: it has 3 Se at 2.48 to 2.54 Å and 2 Mg at 2.85 Å, where Zn had 4 Se at 2.46 Å (of which 1 Se is now 3.71 Å away), and lies 1.4 Å off the site.", "These energies put the crystal 29 meV per atom above its competing phases of other formulas, which is within the functional's error, so it is taken as level with them, which narrows the chemical potentials' range or fixes them.", "With the Fermi level less than 1.89 eV above the valence-band top its energy is below zero, so it would form until it had pushed the Fermi level back.", "HSE06 often makes so wide a gap too narrow, by a few tenths of an eV or, in the widest, by over 2 eV, so levels may lie further from one edge or both than is given, and one just inside the true gap may be missed. The edges' error also passes into the formation energies of charged states, and of those with a shallow or localised carrier.", "The chemical potentials rest on energies at 0 K in r²SCAN+rVV10, by our DFT code, of the elements, the host and any competing phases, each relaxed within its symmetry and searched for lower magnetic states in small cells. Those phases were picked from lists of known and predicted crystals by earlier calculations and learned potentials' estimates, so one may have been missed. Unmeasured cells that seem to be only the host with a little of the guest weren't counted."], "on HSE06": ["Our DFT code then relaxed the perfect cell and four of the defect's structures in HSE06, on the same lattice but without dispersion forces. The perfect cell's atoms moved by up to 0.01 Å, which gained 0.00 eV, and the defect's structures were given the same moves beforehand. The valence-band top and the gap of 2.94 eV are HSE06's by our DFT code for the crystal's own cell, whose atoms were relaxed likewise, but on a k-mesh and with its symmetry kept. That hardly changed the gap.", "At each structure's end our DFT code searched for a lower electronic state, with the net spin free. The atoms were held in that search, so it can miss a state that is lower only once they have moved. For the states that count it found none more than 0.03 eV lower.", "At a charge of 0 the defect was also relaxed from the structure and spin that it has in DD-RSH-CAM, which gave the state that counts, whose gain on relaxing is from there.", "With r²SCAN+rVV10, VASP also relaxed the states that are stable or nearly so in a larger supercell, of 96 atoms whose images lie 14.2 Å apart, and corrected them likewise. That changed their energies by −0.01 eV at +1. HSE06 wasn't run in that cell, and its energies at those charges are given the same changes. Any other charge takes the change of the nearest one that was repeated.", "As the Fermi level rises through the gap, the defect's charge goes from +1 to 0. (+1/0) is shallow: no deeper state of its electron was found, and a hydrogen-like model with a calculated band mass of 0.18 free-electron masses binds it by roughly 0.038 eV. No negative state was found to be stable in the gap (though the crossing (+1/−1) lies only 0.33 eV inside the conduction band).", "Counting from the valence-band top, the study from r²SCAN+rVV10's energies, in the same gap, has (+1/0) shallow, about 0.038 eV from the conduction-band bottom by a hydrogen-like model.", "At a charge of +1, it has 4 Se at 2.41 Å, where Zn had 4 Se at 2.47 Å.", "At a charge of −1 it can rearrange, but the best such structure that was found misses being stable by 0.70 eV where it comes nearest: it has 3 Se at 2.48 to 2.53 Å and 2 Mg at 2.84 Å, where Zn had 4 Se at 2.47 Å (of which 1 Se is now 3.70 Å away), and lies 1.4 Å off the site.", "The defect's own relaxation in HSE06 gained 0.00 eV at +1, 0.00 eV at 0 and 0.00 eV at −1.", "A shallow level's depth isn't the hybrid's own, since the model takes the mass and permittivity that the study in r²SCAN used. HSE06 often makes so wide a gap too narrow, by a few tenths of an eV or, in the widest, by over 2 eV, so levels may lie further from one edge or both than is given, and one just inside the true gap may be missed."], "on DD-RSH-CAM": ["Our DFT code then relaxed the perfect cell and three of the defect's structures in DD-RSH-CAM, on the same lattice but without dispersion forces. The perfect cell's atoms moved by up to 0.02 Å, which gained 0.04 eV, and the defect's structures were given the same moves beforehand. The valence-band top and the gap of 3.75 eV are DD-RSH-CAM's by our DFT code for the crystal's own cell, whose atoms were relaxed likewise, but on a k-mesh and with its symmetry kept. That widened the gap by 0.01 eV. DD-RSH-CAM's share of exact exchange falls from 100% at short range to 19% at long range, which is the inverse of the crystal's electronic permittivity, and is half way between at 0.4 Å.", "At each structure's end our DFT code searched for a lower electronic state, with the net spin free. The atoms were held in that search, so it can miss a state that is lower only once they have moved. For the states that count it found none more than 0.03 eV lower.", "With r²SCAN+rVV10, VASP also relaxed the states that are stable or nearly so in a larger supercell, of 96 atoms whose images lie 14.2 Å apart, and corrected them likewise. That changed their energies by −0.01 eV at +1. DD-RSH-CAM wasn't run in that cell, and its energies at those charges are given the same changes. Any other charge takes the change of the nearest one that was repeated.", "As the Fermi level rises through the gap, the defect's charge goes from +1 to 0. (+1/0) is shallow: no deeper state of its electron was found, and a hydrogen-like model with a calculated band mass of 0.18 free-electron masses binds it by roughly 0.038 eV. No negative state was found to be stable in the gap (though the crossing (+1/−1) lies only 0.02 eV inside the conduction band).", "Counting from the valence-band top, the study from r²SCAN+rVV10's energies, in HSE06's gap of 2.9 eV, has (+1/0) shallow, about 0.038 eV from the conduction-band bottom by a hydrogen-like model.", "At a charge of +1, it has 4 Se at 2.39 Å, where Zn had 4 Se at 2.47 Å.", "At a charge of −1 it can rearrange, but the best such structure that was found misses being stable by 0.08 eV where it comes nearest: it has 3 Se at 2.47 to 2.52 Å and 2 Mg at 2.84 Å, where Zn had 4 Se at 2.47 Å (of which 1 Se is now 3.68 Å away), and lies 1.4 Å off the site.", "The defect's own relaxation in DD-RSH-CAM gained 0.01 eV at +1, 0.11 eV at 0 and 0.01 eV at −1.", "A shallow level's depth isn't the hybrid's own, since the model takes the mass and permittivity that the study in r²SCAN used."]}, "run_times": ["HSE06 single point, with a search for lower states, in our DFT code (48 atoms): 129 s on 8 vCPUs (AMD EPYC).", "HSE06 relaxation, with a search for lower states, in our DFT code, 5 runs (48 atoms): 86 to 378 s each on 8 vCPUs (AMD EPYC, Intel Xeon).", "HSE06 band edges of the host in our DFT code (4 atoms): 5 s on 16 vCPUs (AMD EPYC).", "HSE06 relaxation of the host's own cell in our DFT code (4 atoms): 27 s on 8 vCPUs (Intel Xeon).", "HSE06 band edges of the host in our DFT code (4 atoms): 19 s on 8 vCPUs (Intel Xeon).", "DD-RSH-CAM single point, with a search for lower states, in our DFT code (48 atoms): 221 s on 8 vCPUs (AMD EPYC).", "DD-RSH-CAM relaxation, with a search for lower states, in our DFT code, 4 runs (48 atoms): 173 to 2,079 s each on 8 vCPUs (AMD EPYC, Intel Xeon).", "DD-RSH-CAM band edges of the host in our DFT code (4 atoms): 6 s on 16 vCPUs (AMD EPYC).", "DD-RSH-CAM relaxation of the host's own cell in our DFT code (4 atoms): 16 s on 8 vCPUs (Intel Xeon).", "DD-RSH-CAM band edges of the host in our DFT code (4 atoms): 14 s on 8 vCPUs (Intel Xeon).", "HSE06 single point of a reference in our DFT code, 2 runs (1 to 2 atoms): 11 to 15 s each on 8 vCPUs (AMD EPYC).", "r²SCAN+rVV10 single point, with a search for lower states, in our DFT code, 2 runs (48 atoms): 36 to 41 s each on 8 vCPUs (AMD EPYC).", "r²SCAN+rVV10 single point of a reference in our DFT code, 2 runs (1 to 2 atoms): 2 to 4 s each on 8 vCPUs (AMD EPYC)."]}